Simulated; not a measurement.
{"formula": "Ag4Au8Si", "space_group": "Pmm2", "property": "electric field gradients and quadrupole couplings", "method": {"name": "r²SCAN", "program": "dft", "known_error": "In our tests on 74 crystals, 83 quadrupole couplings of various elements lay typically 10% from the measured ones, and within 25% four times in five, though small ones can be far off."}, "notes": ["Spin–orbit coupling is left out, which can move the gradients at and beside Au. In our tests it moved some heavy elements' by next to nothing, and Bi's in Bi₂Se₃ by over half."], "caution": "Some of these results are doubtful; see the notes after them.", "structure": {"cell": {"a": 4.086, "b": 4.099, "c": 14.14}, "sites": [["Ag", "1a", 0, 0, 0], ["Ag", "1b", 0, 0.5, 0.4411], ["Ag", "1c", 0.5, 0, 0.1473], ["Ag", "1d", 0.5, 0.5, 0.593], ["Au", "1a", 0, 0, 0.2946], ["Au", "1a", 0, 0, 0.5841], ["Au", "1b", 0, 0.5, 0.1461], ["Au", "1b", 0, 0.5, 0.8465], ["Au", "1c", 0.5, 0, 0.4422], ["Au", "1c", 0.5, 0, 0.8461], ["Au", "1d", 0.5, 0.5, 0.002], ["Au", "1d", 0.5, 0.5, 0.293], ["Si", "1a", 0, 0, 0.7484]], "relaxed_in": "r²SCAN", "starting_structure": "a calculated one from the Alexandria database"}, "values": {"sites": null}, "ground_state": {"method": "r²SCAN", "program": "dft", "energy_above_hull_meV_per_atom": 51, "magnetic_order": "none"}, "notes_on_the_results": {"notes": ["The gradients are for atoms at rest. Vzz is the tensor's principal value of largest size, in 10²¹ V/m², and η its asymmetry. C_Q is the size of eQVzz/h, for ¹⁹⁷Au, which has spin 3/2 and Q = +547 mb (Stone, IAEA, INDC(NDS)-0833, 2021). A site's number counts its element's sites in the structure's order. None is given as a value, since a gradient at Au didn't settle.", "The gradient at Au1 didn't settle, since its Vzz of about +2.68 changes by 0.83 on a coarser mesh of k-points.", "At Au2, Vzz = −18.5 along c (towards a neighbouring Si) and η = 0.38, so ¹⁹⁷Au has C_Q = 245 MHz and its NQR line at 125 MHz.", "At Au3, Vzz = +5.04 along b and η = 0.72, so ¹⁹⁷Au has C_Q = 66.6 MHz and its NQR line at 36.0 MHz. A coarser mesh of k-points changes it by 7%.", "At Au4, Vzz = −7.03 along b and η = 0.87, so ¹⁹⁷Au has C_Q = 92.9 MHz and its NQR line at 52.0 MHz. A coarser mesh of k-points changes it by 7%.", "At Au5, Vzz = +5.69 along b and η = 0.38, so ¹⁹⁷Au has C_Q = 75.2 MHz and its NQR line at 38.5 MHz. A coarser mesh of k-points changes it by 10%.", "At Au6, Vzz = −7.75 along a and η = 0.85, so ¹⁹⁷Au has C_Q = 103 MHz and its NQR line at 57.1 MHz. A coarser mesh of k-points changes it by 6%.", "At Au7, Vzz = +3.13 along b and η = 0.61, so ¹⁹⁷Au has C_Q = 41.4 MHz and its NQR line at 22.0 MHz. A coarser mesh of k-points changes it by 9%.", "The gradient at Au8 didn't settle, since its Vzz of about +3.83 changes by 1.09 on a coarser mesh of k-points.", "By Löwdin's projections, Au2's d orbitals hold 9.70 electrons, and dxy + dx²−y² − (dxz + dyz)/2 − dz² is +0.12, with z along the axis of Vzz; Au4's d orbitals hold 9.66 electrons, and dxy + dx²−y² − (dxz + dyz)/2 − dz² is +0.09, with z along the axis of Vzz; Au6's d orbitals hold 9.66 electrons, and dxy + dx²−y² − (dxz + dyz)/2 − dz² is +0.09, with z along the axis of Vzz. These counts move charge from anions to cations, so they compare only between sites with like neighbours, and to about 0.03 electron. A positive imbalance makes Vzz more positive, but uneven p orbitals, which aren't counted, often outweigh it.", "Vzz at other sites: Ag1 +1.97 (with η = 0.91, so of unsure sign), Ag2 −2.01, Ag3 −1.09, Ag4 +4.94, Si −3.35.", "At another element's site that isn't called unsure, a coarser mesh of k-points may change the gradient by up to a quarter, or by 0.04 × 10²¹ V/m² where it is small."]}, "run_times": {"this_property": ["r²SCAN single point with electric field gradients, 2 runs (13 atoms, 800 eV cutoff): 65 s (420 k-points) and 69 s (832 k-points) on 16 vCPUs.", "r²SCAN single point (13 atoms, 420 k-points): 52 s on 16 vCPUs (Intel Xeon).", "Together these used 50 vCPU-minutes."]}}